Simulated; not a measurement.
{"formula": "Li3Y2ScTe6", "space_group": "C2/m", "property": "refractive index and optical absorption", "method": {"name": "r²SCAN+rVV10 by independent particles, moved to HSE06's gap, without excitons, local fields, phonons or spin–orbit coupling", "program": "dft", "known_error": "In our tests on 54 crystals with direct gaps over 1.2 eV, it missed the refractive index measured below the gap by 3% on average, while Abbe numbers were about a quarter too high, and absorption near the edge was often only half the measured."}, "notes": ["If p, d or f levels of Te form a band edge, spin–orbit coupling mixes them, which can brighten a weak or forbidden transition, though not one that parity forbids.", "The onsets share the error of HSE06's gap. In our tests on 150 semiconductors to which it gave 1 to 4 eV, HSE06 missed the measured gap by 0.3 eV on average, and was up to about 1 eV too narrow in ionic ones.", "Coordinates of k are in the reciprocal axes of the conventional cell.", "The remaining notes are on the crystal's structure and ground state.", "Without spin–orbit coupling, a narrow gap in r²SCAN+rVV10 of a compound of Sb, Te, Hg or Tl can be too wide as well as too narrow.", "With spin–orbit coupling a gap in r²SCAN+rVV10 is usually too narrow, so it needn't be nearer the real one than the gap without."], "caution": "Some of these results are doubtful; see the notes after them.", "structure": {"cell": {"a": 7.392, "b": 12.804, "c": 7.407, "beta": 109.41}, "sites": [["Li", "2a", 0, 0, 0], ["Li", "4g", 0, 0.3319, 0], ["Y", "4h", 0, 0.1665, 0.5], ["Sc", "2d", 0, 0.5, 0.5], ["Te", "4i", 0.2618, 0, 0.7502], ["Te", "8j", 0.2448, 0.339, 0.7517]], "relaxed_in": "r²SCAN+rVV10", "starting_structure": "a calculated one from the Alexandria database"}, "values": {"refractive_index_at_long_wavelengths": 2.8, "electronic_permittivity": 7.87, "refractive_index_at_589_nm": 3.29, "refractive_index_at_589_nm_by_polarisation": {"perpendicular to the ab plane": 3.05, "along b": 3.4, "along a": 3.4}, "birefringence_at_long_wavelengths": 0.154, "birefringence_at_589_nm": 0.356, "abbe_number": null, "onset_of_direct_absorption_at_1_per_μm_eV": 2.33, "onset_above_band_gap_eV": 0.85, "onset_of_direct_absorption_at_10_per_μm_eV": 2.47, "direct_absorption_at_589_nm_per_μm": 0, "efficiency_of_an_ideal_solar_cell_0.5_μm_thick_by_direct_absorption_percent": 9.2}, "ground_state": {"method": "r²SCAN+rVV10", "program": "dft", "energy_above_hull_meV_per_atom": 10, "magnetic_order": "none"}, "notes_on_the_results": {"notes": ["Every transition is moved up by 0.43 eV, which makes the least direct gap 2.15 eV, as in HSE06. The band gap in HSE06 is 1.48 eV, and without phonons nothing is absorbed between the two.", "The transition across r²SCAN+rVV10's least direct gap, at a point near k = (0, 0.67, 0), is forbidden or nearly so: its Kane energy 2|p|²/m is under 0.01 eV. The first transition at that point whose mean Kane energy is 1 eV or more lies 1.52 eV higher.", "The polarisations' onsets lie close together: their spread, from where one reaches 1 per μm to where all do, is 0.05 eV.", "Up to 9 eV, the mean ε₂, smoothed by 0.1 eV, has peaks of 12 at 3.0 eV, 9.8 at 4.9 eV and 10 at 6.4 eV.", "The mean index rises by 0.6172 from 656 to 486 nm, for an Abbe number of 3.7, which doesn't count, since the crystal absorbs at or near those wavelengths.", "Sunlight (AM1.5G) offers 29.7 mA/cm² above the band gap of 1.48 eV, of which a film 500 nm thick on a mirror, with no reflection at its front, absorbs 8.7 by direct transitions. With only the radiative loss of a perfect absorber with that gap, a film's efficiency would be 9.2%. With so indirect a gap a real film also absorbs with a phonon's help, as silicon does, and could be far more efficient.", "Spin–orbit coupling, which is left out, narrows the least direct gap by 0.14 eV, and may move the onsets by as much. The absorption at 589 nm could then be much stronger. A solar cell's efficiency could be far from this one."]}, "run_times": {"this_property": ["HSE06 single point with band energies (12 atoms, 60 k-points, bands at 4 k-points): 42 s on 16 vCPUs (Intel Xeon).", "r²SCAN+rVV10 single point with independent-particle optics (12 atoms, 60 k-points, 30-point k-mesh for the optics, 144 bands, k·p interpolation between the k-points): 1.8 min on 4 vCPUs (Intel Xeon).", "r²SCAN+rVV10 single point with independent-particle optics (12 atoms, 60 k-points, 1 k-point for the optics, 38 empty bands): 36 s on 4 vCPUs (Intel Xeon).", "Together these used 21 vCPU-minutes."]}}